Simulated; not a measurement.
{"what": "the N 1s and Al 2p XPS lines at a defect", "defect": "a dangling bond on N, backed by two Al and one Ga", "place": "1.0 Å into the Al₀.₂₅Ga₀.₇₅N from interface 2, the N face, (000-1), of Al₀.₂₅Ga₀.₇₅N under SiO₂", "stack": "SiO₂ on the polar faces of Al₀.₂₅Ga₀.₇₅N", "series": ["XPS lines: the dangling bonds of one stack, in a stack of SiO₂ on the polar faces of Al₀.₂₅Ga₀.₇₅N"], "model": "The clean cell has 266 atoms and is 11.5 × 11.5 Å in the plane. It repeats 12 Å of Al₀.₂₅Ga₀.₇₅N and 13 Å of amorphous SiO₂, with no vacuum. In the plane the Al₀.₂₅Ga₀.₇₅N has r²SCAN's lattice constant of GaN (a = 3.184 Å). About a quarter of each plane's cations are Al, at random, but its band edges are an ordered alloy's. The film is one small, fully bonded network of about 2.3 g/cm³, which stands in for the glass. Interface 1 has nine Ga–O and three Al–O bonds to the film. Interface 2 has seven N–Si and four N–Ga bonds to the film, with four Ga atoms in the film beside it. Both faces' bonding was chosen by counting electrons, to fill every bond and to offset the crystal's polarisation. The cell has one threefold Al atom and three threefold O atoms. The cell began with the bonds of a model of SiO₂ on the polar faces of GaN. That is one of 48 networks that were annealed by switching bonds under a model of springs, with six H atoms on chosen sorts of site. The learned potential PET-MAD relaxed the lowest, and r²SCAN chose among eight for a low energy, a clean gap, a small field in the channel and a usual density. The cell was aged until 47 anneals and pushes with PET-MAD proposed nothing that r²SCAN put 0.01 eV lower. r²SCAN then relaxed its atoms and its period. A real interface has many local structures, and this is only one.", "method": "XPS binding energies by ΔSCF in VASP 6.6.1, with plane waves to 420 eV and PAW potentials, in the screened hybrid HSE06, the meta-GGA r²SCAN and the GGA PBEsol, each self-consistent. A binding energy is the total energy with one core electron taken from one atom, less the ground state's, with the atoms held. The valence electrons relax about the hole. The hole is spherical and has no spin, and the other core electrons are frozen, so there are no multiplets, spin–orbit splittings, satellites or widths. The structures were relaxed beforehand in our DFT code's HSE06. The runs have the one k-point (¼, ¼, ¼). The electron leaves the cell, and the hole's periodic images are removed by this study's own solution of Komsa and Pasquarello's model, with the layers' calculated optical permittivities. That leaves a lone hole at its nearest interface, with the thick layer on each side going on for ever, and with any layer of under 8.5 Å between them as it is. No layer has free carriers. The defect has the lowest form that a search found near its site, from starts that were built by rule or proposed by learned potentials. It's named as it was built, and its bonds show what it became. Only a few of the added and near atoms have a hole. Most near ones were picked for a bond to an added atom or for the largest change of their potential in our DFT code, so they aren't typical. Each charge has the spin that a search for lower electronic states found in our DFT code, and keeps it with the hole. Of the charges that stayed at the defect, those given are up to three that HSE06 has lowest as the Fermi level crosses the gap of Al₀.₂₅Ga₀.₇₅N, with the one at its top, and the neutral one of a bare O vacancy. None under −4 was tried, and those over +4 only for some impurities and added protons. The defect's own images are removed by that model too, with static permittivities, and its cell is lined up with the clean stack at the far atoms. The PAW files are Al_GW, Ga_d, H, N, O and Si_GW. VASP's warning from BRMIX comes once, as a charged cell's run starts from neutral atoms' densities, and is harmless there. Where mixing didn't settle, a run went on by direct minimisation, and any error from FEXCP is that first try's.", "known_errors": "Against measurements, this study's HSE06 values (r²SCAN's at metals) were off on average by 0.32 eV (28.4%) in 55 shifts of atoms at interfaces or defects (with the right sign in 50 of the 51 of 0.3 eV or more), 0.33 eV (12.1%) in 16 shifts between layers (with the right sign in 16 of the 16 of 0.3 eV or more) and 0.42 eV (42% of a typical shift of 1 eV) in 38 lines counted from another element's or from a metal's Fermi level. Our marks are 25% with nine right signs in ten for each of the first two groups, and 0.5 eV for the third. By those, the first misses. Without GeO₂'s values, whose miss led us to change Ge's PAW file, the first group was 0.29 eV (26.6%) off, and the first misses. 49 more measured values have no calculated one. A measured peak's assignment to a bonding is itself often inferred, and some were measured on another shell, as Ga's and Ge's 3d. As a test of the frozen core, HSE06's shifts between gas molecules were set against all-electron ΔSCF in PySCF: N 1s was, on average over 5 shifts, 0.07 eV (2%) off; Al 2p was, on average over 2 shifts, 0.15 eV (12%) off. In r²SCAN, a cell of twice the area moved six shifts in three clean stacks by up to 0.04 eV (4% of a shift of 1 eV), and a 4 × 4 mesh of k-points by up to 0.01. A shift between two layers includes this model's interface dipole. Its error can only be judged from the band offsets, which have the functional's own error too. In our DFT code's HSE06 its barrier for holes from Al₀.₂₅Ga₀.₇₅N into amorphous SiO₂, at its (0001) face, is 2.27 eV (70%) under one laboratory's measurement. Over this study's defects the size checks average 0.02, 0.03 and 0.07 eV at charges 0, ±1 and ±2 (about 9, 3 and 6% of the initial-state changes), though far-reaching forms have none. At ±3 and ±4, where few have one, the correction for the defect's images averages 0.4 eV (25%). No higher charge has one, so those are the least sure. ", "notes": ["An unpaired electron splits the lines of the atoms that it lies on, and the values are of the mean.", "No value is given where it wasn't run, as r²SCAN's hole had drawn electrons into an empty level. That is so in HSE06 for N15 in charge 0.", "No value is given where the hole pulls an empty level under the filled ones, and draws electrons into it, which sudden photoemission need not do. That is so in r²SCAN and PBEsol for N15 in charge 0 and Al30 in charge 0."], "conventions": "A shift is positive where the binding energy is higher, and counts from a layer's mean line in the clean stack: N 1s and Al 2p from that of the Al₀.₂₅Ga₀.₇₅N. A mean line is that of the layer's regular inner atoms, with their mean initial state and the mean screening of up to three of them. A shift's initial-state part is that of the core's Kohn–Sham level in the ground state, and its final-state part is the rest, which comes from how the hole is screened. Each binding energy is calculated as a difference from the same line in a gas, and put on an absolute scale by the measured N 1s at 405.56 eV in NH₃ (as given in Huang, J. Chem. Theory Comput., 20, 7990, 2024) and Al 2p at 79.33 eV in Al(C₅H₇O₂)₃ (as given in Schaaf, Lawrence Berkeley Laboratory preprint LBL-4176, 1975, on an old scale that is probably about 0.2 eV low). A shift uses no measured value. The valence edge of Al₀.₂₅Ga₀.₇₅N is its bulk's, at the layer's middle in the clean stack, in each functional's own bands, and a crystal's includes spin–orbit coupling. Its distance from this cell's last filled level is our DFT code's, with r²SCAN's for PBEsol. A measurement from the Fermi level is higher by that level's height over the edge. An IAO charge is an atom's charge in our DFT code's intrinsic atomic orbitals, in HSE06, without the hole. Atoms keep their numbers in the clean stack. A depth counts from the plane that divides two layers, which an interface's own atoms can lie on either side of. Interface 1 is the metal face, (0001), of Al₀.₂₅Ga₀.₇₅N under SiO₂. Interface 2 is the N face, (000-1), of Al₀.₂₅Ga₀.₇₅N under SiO₂. Added atoms follow the last. A change is an atom's binding energy with the defect, less its own in the clean stack. Places in Å count from the defect's centre, with z across the layers. A size check is what a cell of twice the area, relaxed again, would add to a line's initial-state part, going by the potential at that atom in our DFT code's HSE06. The values don't include it.", "mean_lines_of_the_clean_stack": [{"line": "Al 2p", "layer": "Al₀.₂₅Ga₀.₇₅N", "inner_atoms": 12, "of_which_a_hole_counts_in_the_mean": 1, "shift_eV": "the zero", "Al 2p binding energy from the valence edge of Al₀.₂₅Ga₀.₇₅N, eV": {"HSE06": 71.51, "r²SCAN": 72.07, "PBEsol": 72.4}, "standard_deviation_of_their_initial_state_shifts_in_PBEsol_eV": 0.14, "slope_of_the_layer's_initial_state_shifts_along_z_in_PBEsol_eV_per_nm": -0.15, "part of the line that is screening by the other layers, in the continuum model, eV": 0.05}, {"line": "N 1s", "layer": "Al₀.₂₅Ga₀.₇₅N", "inner_atoms": 45, "of_which_a_hole_counts_in_the_mean": 1, "shift_eV": "the zero", "N 1s binding energy from the valence edge of Al₀.₂₅Ga₀.₇₅N, eV": {"HSE06": 394.99, "r²SCAN": 395.46, "PBEsol": 395.95}, "standard_deviation_of_their_initial_state_shifts_in_PBEsol_eV": 0.16, "slope_of_the_layer's_initial_state_shifts_along_z_in_PBEsol_eV_per_nm": -0.15, "part of the line that is screening by the other layers, in the continuum model, eV": 0.05}], "the_same_atoms_in_the_clean_stack": [{"atom": "N15", "place": "0.9 Å into the Al₀.₂₅Ga₀.₇₅N from interface 2", "bonds_angstrom": {"H174": 1.025, "Al22": 1.896, "Al30": 1.904, "Ga29": 1.947}, "iao_charge": -0.94, "N 1s shift, eV": {"HSE06": 0.77, "r²SCAN": 0.8, "PBEsol": 0.68}, "parts_of_PBEsol's_shift_eV": {"initial_state": -0.12, "final_state": 0.8}}, {"atom": "Al30", "place": "1.4 Å into the Al₀.₂₅Ga₀.₇₅N from interface 2", "bonds_angstrom": {"N9": 1.873, "N45": 1.873, "N14": 1.879, "N15": 1.904}, "iao_charge": 1.1, "Al 2p shift, eV": {"HSE06": 0.0, "r²SCAN": 0.0, "PBEsol": -0.01}, "parts_of_PBEsol's_shift_eV": {"initial_state": -0.16, "final_state": 0.15}}], "with_the_defect": [{"charge": "0", "net_spin_moment_mu_B": 1, "hirshfeld_spins_in_dft's_HSE06": {"N15": 0.74}, "Fermi levels at which our DFT code's HSE06 has it lowest of the charges that stayed at the defect, in eV over the valence edge of Al₀.₂₅Ga₀.₇₅N where that layer comes nearest, in a gap of 3.72 eV": [0.0, 1.78], "place": "1.0 Å into the Al₀.₂₅Ga₀.₇₅N from interface 2", "atoms_with_a_hole": [{"atom": "N15", "which": "0.0 Å from the defect's centre", "place": "1.0 Å into the Al₀.₂₅Ga₀.₇₅N from interface 2", "bonds_angstrom": {"Al22": 1.883, "Al30": 1.888, "Ga29": 1.934}, "bond_angles_degrees": [115, 119, 120], "iao_charge": -0.67, "size_check_eV": 0.01}, {"atom": "Al30", "which": "1.9 Å from the defect's centre", "place": "1.4 Å into the Al₀.₂₅Ga₀.₇₅N from interface 2", "bonds_angstrom": {"N9": 1.868, "N14": 1.88, "N15": 1.888, "N45": 1.892}, "iao_charge": 1.1, "Al 2p shift, eV": {"HSE06": -0.03}, "change_eV": {"HSE06": -0.02}, "size_check_eV": 0.0}], "near_atoms_angstrom": {"N15": [0.0, 0.0, 0.0], "Al22": [1.79, 0.53, 0.23], "Al30": [-1.29, 1.32, 0.38], "Ga29": [-0.48, -1.86, 0.19], "Ga60": [0.02, -0.04, 2.81], "N37": [1.83, 0.44, 2.17], "O166": [-1.26, 1.38, -2.18], "N44": [-0.49, -1.83, 2.18], "N45": [-1.33, 1.26, 2.27], "O216": [1.82, 0.91, -2.21], "N14": [-3.0, 0.76, -0.16], "N6": [3.02, -0.72, -0.57], "N9": [-0.83, 3.08, -0.08], "N1": [2.16, 2.35, -0.15], "N3": [0.88, -3.12, -0.32], "N13": [-2.27, -2.38, -0.54], "O164": [1.42, -1.65, -2.71]}, "PBEsol's initial-state changes of the near atoms' lines, with no hole, eV": {"N15 1s": 0.48, "Al22 2p": -0.09, "Al30 2p": -0.08, "Ga29 2p": -0.03, "Ga60 2p": -0.02, "N37 1s": 0.01, "O166 1s": 0.11, "N44 1s": 0.05, "N45 1s": 0.0, "O216 1s": 0.01, "N14 1s": -0.06, "N6 1s": -0.06, "N9 1s": -0.08, "N1 1s": -0.06, "N3 1s": -0.02, "N13 1s": 0.0, "O164 1s": -0.07}}, {"charge": "−1", "net_spin_moment_mu_B": 0, "Fermi levels at which our DFT code's HSE06 has it lowest of the charges that stayed at the defect, in eV over the valence edge of Al₀.₂₅Ga₀.₇₅N where that layer comes nearest, in a gap of 3.72 eV": [1.79, 3.72], "place": "1.1 Å into the Al₀.₂₅Ga₀.₇₅N from interface 2", "atoms_with_a_hole": [{"atom": "N15", "which": "0.0 Å from the defect's centre", "place": "1.1 Å into the Al₀.₂₅Ga₀.₇₅N from interface 2", "bonds_angstrom": {"Al22": 1.797, "Al30": 1.802, "Ga29": 1.847}, "bond_angles_degrees": [116, 119, 119], "iao_charge": -1.06, "N 1s shift, eV": {"HSE06": -2.07, "r²SCAN": -2.0, "PBEsol": -1.94}, "parts_of_PBEsol's_shift_eV": {"initial_state": -2.24, "final_state": 0.3}, "change_eV": {"HSE06": -2.84, "r²SCAN": -2.8, "PBEsol": -2.62}, "parts_of_PBEsol's_change_eV": {"initial_state": -2.12, "final_state": -0.5}, "size_check_eV": -0.02}, {"atom": "Al30", "which": "1.8 Å from the defect's centre", "place": "1.4 Å into the Al₀.₂₅Ga₀.₇₅N from interface 2", "bonds_angstrom": {"N15": 1.802, "N9": 1.893, "N14": 1.896, "N45": 1.906}, "iao_charge": 1.08, "Al 2p shift, eV": {"HSE06": -1.09, "r²SCAN": -1.06, "PBEsol": -1.01}, "parts_of_PBEsol's_shift_eV": {"initial_state": -1.14, "final_state": 0.13}, "change_eV": {"HSE06": -1.09, "r²SCAN": -1.06, "PBEsol": -1.0}, "parts_of_PBEsol's_change_eV": {"initial_state": -0.98, "final_state": -0.02}, "size_check_eV": -0.02}], "near_atoms_angstrom": {"N15": [0.0, 0.0, 0.0], "Al22": [1.72, 0.49, 0.22], "Al30": [-1.24, 1.25, 0.36], "Ga29": [-0.45, -1.79, 0.14], "Ga60": [0.02, -0.06, 2.65], "N37": [1.87, 0.44, 2.17], "N44": [-0.5, -1.89, 2.17], "N45": [-1.36, 1.26, 2.26], "N14": [-2.98, 0.76, -0.22], "O166": [-1.33, 1.44, -2.43], "N9": [-0.84, 3.04, -0.13], "N6": [3.01, -0.72, -0.63], "O216": [1.89, 0.94, -2.36], "N1": [2.16, 2.32, -0.19], "N3": [0.87, -3.12, -0.36], "N13": [-2.27, -2.38, -0.59], "Si208": [-2.76, 0.92, -1.99]}, "PBEsol's initial-state changes of the near atoms' lines, with no hole, eV": {"N15 1s": -2.12, "Al22 2p": -0.97, "Al30 2p": -0.98, "Ga29 2p": -0.9, "Ga60 2p": -0.61, "N37 1s": -0.67, "N44 1s": -0.71, "N45 1s": -0.63, "N14 1s": -0.48, "O166 1s": -0.77, "N9 1s": -0.47, "N6 1s": -0.45, "O216 1s": -0.62, "N1 1s": -0.46, "N3 1s": -0.47, "N13 1s": -0.5, "Si208 2p": -0.55}}], "agreement_of_the_functionals_on_the_changes": {"margin": 0.1, "all methods": {"on_each_atom's_sign": {"agree": 2, "disagree": 0}, "on_each_pair's_order": {"agree": 1, "disagree": 0}}, "r²SCAN against HSE06": {"on_each_atom's_sign": {"agree": 2, "disagree": 0}, "on_each_pair's_order": {"agree": 1, "disagree": 0}, "mean_difference": 0.035, "mean_absolute_difference_as_percent_of_the_mean_size": 1.8, "mean_absolute_difference_in_changes_between_atoms_as_percent_of_their_mean_size": 0.6}, "PBEsol against HSE06": {"on_each_atom's_sign": {"agree": 2, "disagree": 0}, "on_each_pair's_order": {"agree": 1, "disagree": 0}, "mean_difference": 0.155, "mean_absolute_difference_as_percent_of_the_mean_size": 7.9, "mean_absolute_difference_in_changes_between_atoms_as_percent_of_their_mean_size": 7.4}}, "median minutes for one hole on 32 CPUs, with each functional starting from the last one's orbitals": {"PBEsol": 6.1, "r²SCAN": 5.6, "HSE06": 43.7}, "run_times": ["single points of the ground state in VASP, in PBEsol, then r²SCAN, then HSE06, 3 runs (265 to 266 atoms): 3,289 to 10,178 s each on 32 vCPUs (AMD EPYC).", "single points with a core hole in VASP, in PBEsol, then r²SCAN, then HSE06, 7 runs (265 to 266 atoms): 2,359 to 6,429 s each on 32 vCPUs (AMD EPYC, Intel Xeon).", "single points with a core hole in VASP, in PBEsol, then r²SCAN (265 atoms): 2,365 s on 32 vCPUs (AMD EPYC)."]}